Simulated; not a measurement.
{"material": "amorphous SiO₂", "defect": "Bi in place of Si", "method": "These results are calculated by density functional theory, in the hybrid HSE06 unless a key names another functional. The film is modelled by 6 periodic cells, with no surface, which were chosen from 12 for a low energy, a wide gap and few dangling bonds. First the learned potential PET-MAD-S 1.6 quenched them from the melt at about 80 K/ps, with springs to keep hot anions from pairing. r²SCAN then aged each by keeping whichever of over 100 local disturbances lowered it, and r²SCAN+rVV10 relaxed it to zero stress. Plain r²SCAN then relaxed its atoms once more. Each site is a random Si atom of a cell. The film only relaxes about the defect, and isn't melted or annealed with it, so an impurity that was there during growth may be bonded otherwise. Our plane-wave PAW DFT code relaxed each charge at fixed volume and spin, first in r²SCAN (500 eV) from distorted starts and from the neighbouring charges' structures, and then in HSE06 (450 eV) from the best of those, at the k-point (¼, ¼, ¼), with Γ too for the band edges. Spin–orbit coupling and zero-point motion are left out. Charged cells have Kumagai and Oba's correction, and vertical levels that of Gake et al., both in our own code, with the film's dielectric constants from perturbation theory in r²SCAN, at Γ in one to three of its cells.", "known_error": "In our tests, mostly on vacancies, H and main-group guests in oxides and nitrides, a site's thermodynamic level in HSE06 moved by 0.05 eV in VASP at the same structures (root mean square), by 0.2 in a cell four times as large, and by 0.2 with 60% more starts, which moved a mean of six sites by 0.1. Most hardly moved, and a few by 1 eV or more. Those starts moved HSE06's vertical levels by 0.4 eV, and formation energies in both HSE06 and r²SCAN by 0.2, apart from two sites in Si₃N₄. Where we compared them, HSE06's gaps of such cells lay from about 1.5 eV under measured ones (SiO₂ and AlN) to about 1 over (Nb₂O₅), so whether a level near an edge is in a real film's gap isn't settled.", "check_against_measurements": "In HSE06, eleven vertical levels in amorphous oxides were 0.9 eV from measured absorption, photoemission and detrapping energies (root mean square), which misses our bar of 0.6, though an absorption also has the attraction that these leave out. The error in a change was 1.2 eV, against 2.1 for predicting none. HSE06's thermodynamic levels in two silicate glasses failed against redox potentials in melts: under 80% of pairs were in order, and changes were worse than predicting none. A melt compensates each charge and these cells don't, and the errors follow the defect's charge, by about 1 eV for each unit.", "warnings": ["Some of these results are doubtful; see the notes after them."], "definitions": "A level is the Fermi level at which two relaxed charges are equal in energy, whatever barrier lies between them. A vertical level keeps the atoms of its first charge, and has no attraction between electron and hole. Each method's edges are its own highest filled and lowest empty levels of the same cell with nothing added. They can be tail states, and they and the film's own traps can lie on the miscoordinated atoms that a fast quench leaves. U is the level at which a charge gains an electron less that at which it loses one. It is given only at sites where every carrier is on or beside the defect, and the spin on the Bi changes in both steps with no bond between anions made or broken, so its mean needn't be the difference of the mean levels. A carrier counts as spread if under about half of it lies in a sphere of 15 atoms' volume. So small a cell can't hold a shallow, hydrogen-like state. A state with no unpaired electron is spin-restricted. Each method has its own state of each charge, which is the lowest that it found, except that one with a spread carrier has to be 0.7 eV lower to count, and one with a carrier trapped elsewhere 0.5 eV. Charges that weren't tried can be lower, as the film itself can trap further carriers. A bond is any contact within 0.45 Å of the covalent radii's sum that no third atom bridges at over 80°. Formation energies have the Fermi level at the method's own valence edge, and exchange atoms with rhombohedral Bi and Si. They leave out what the glass itself gained, where undoing the defect shows a gain. If the Bi held all the change, its formal valence would be the charge plus 4. An atom's spin or share is that in its Voronoi cell.", "charges_tried": ["+1", "0", "−1", "−2"], "site": "3 of 6", "place_angstrom": [5.14, 1.8, 2.71], "bonds_of_the_Si_that_was_there_in_r2scan": "O at 1.61, O at 1.62, O at 1.62, O at 1.64 Å", "the_host_cells_atoms_by_number_of_bonds_in_r2scan": {"O": {"2": 72}, "Si": {"4": 36}}, "structure_before_relaxing_made_from_the_r2scan_host": {"lattice_angstrom": [[11.573, 0.278, -0.173], [0.278, 11.647, -0.398], [-0.173, -0.398, 12.012]], "positions_angstrom": {"O1": [11.55, 1.8, 0.83], "O2": [6.22, 11.76, 7.34], "O3": [9.06, 4.94, 7.55], "O4": [9.46, 1.67, 4.5], "O5": [2.82, 9.29, 10.07], "O6": [7.83, 0.16, 9.58], "O7": [5.97, 9.45, 3.18], "O8": [5.04, 8.09, 9.3], "O9": [9.36, 8.62, 0.98], "O10": [10.92, 0.62, 6.37], "O11": [7.13, 5.08, 9.16], "O12": [0.29, 8.32, 0.13], "O13": [6.18, 2.17, 6.28], "O14": [11.46, 4.52, 8.47], "O15": [6.84, 6.25, 6.73], "O16": [9.42, 6.23, 2.07], "O17": [9.95, 2.42, 8.13], "O18": [7.97, 3.73, 5.26], "O19": [4.25, 6.67, 6.3], "O20": [4.4, 7.66, 2.12], "O21": [3.64, 11.32, 11.55], "O22": [7.16, 9.54, 8.37], "O23": [1.06, 10.72, 11.32], "O24": [9.03, 8.34, 3.58], "O25": [0.81, 1.28, 8.5], "O26": [10.84, 4.31, 1.14], "O27": [2.21, 3.88, 9.85], "O28": [11.27, 8.5, 5.04], "O29": [9.69, 3.98, 3.41], "O30": [7.28, 8.12, 10.61], "O31": [9.84, 0.25, 11.17], "O32": [7.1, 7.46, 2.0], "O33": [9.38, 9.54, 9.69], "O34": [6.67, 11.41, 4.75], "O35": [1.03, 6.26, 1.43], "O36": [5.77, 2.05, 1.22], "O37": [2.91, 9.65, 0.79], "O38": [0.55, 5.64, 10.83], "O39": [10.62, 11.47, 8.32], "O40": [3.7, 2.53, 2.79], "O41": [3.81, 9.52, 7.5], "O42": [4.88, 0.26, 3.14], "O43": [10.87, 10.9, 0.81], "O44": [11.3, 9.16, 2.58], "O45": [2.97, 0.24, 9.46], "O46": [2.83, 4.79, 7.46], "O47": [3.2, 2.32, 7.94], "O48": [2.83, 7.27, -0.07], "O49": [8.33, 0.5, 6.56], "O50": [5.54, 6.06, 10.92], "O51": [5.14, 8.74, -0.09], "O52": [2.07, 9.24, 5.57], "O53": [10.55, 3.68, 5.95], "O54": [6.18, 2.53, 3.71], "O55": [4.28, 10.4, 4.9], "O56": [2.76, 7.27, 8.41], "O57": [4.34, 1.89, 10.96], "O58": [8.51, 7.28, 8.47], "O59": [1.81, 7.33, 3.75], "O60": [1.57, 6.69, 6.22], "O61": [5.64, 11.17, 9.85], "O62": [9.91, 10.68, 4.3], "O63": [0.06, 3.0, 11.02], "O64": [4.72, 4.18, 9.17], "O65": [2.75, 4.99, 2.92], "O66": [5.87, 7.0, 4.3], "O67": [11.7, 5.56, 3.37], "O68": [1.82, 3.33, 1.11], "O69": [5.49, 4.56, 5.28], "O70": [2.43, 0.01, 6.89], "O71": [6.23, 3.59, 11.29], "O72": [4.28, 4.17, 0.85], "Si73": [10.28, 3.91, 7.55], "Si74": [9.55, 11.15, 9.48], "Si75": [2.54, 10.13, 11.44], "Si76": [1.23, 6.99, 0.02], "Si77": [10.85, 9.31, 1.02], "Si78": [2.36, 0.97, 8.18], "Si79": [3.82, 8.29, 0.74], "Si80": [5.73, 7.65, 10.69], "Si81": [1.28, 7.89, 5.18], "Si82": [9.57, 0.42, 5.51], "Si83": [10.37, 9.19, 3.91], "Si84": [8.11, 8.6, 9.3], "Si85": [7.85, 5.89, 7.96], "Si86": [3.59, 8.6, 8.82], "Si87": [5.63, 6.13, 5.65], "Si88": [6.75, 11.07, 8.69], "Si89": [8.7, 7.67, 2.13], "Si90": [5.91, 4.7, 10.13], "Si91": [0.65, 4.19, 10.08], "Si92": [2.87, 6.34, 7.09], "Si93": [5.47, 10.8, 3.89], "Si94": [10.89, 1.11, 7.92], "Si95": [5.82, 7.87, 2.92], "Si96": [3.24, 10.19, 6.12], "Si97": [6.72, 0.65, 6.44], "Si98": [4.03, 0.35, 10.66], "Si99": [0.32, 3.05, 0.6], "Si100": [9.45, 3.27, 4.8], "Si101": [10.43, 5.05, 2.49], "Si102": [5.29, 3.13, 0.09], "Si103": [1.47, 5.98, 2.95], "Si104": [3.26, 3.78, 8.63], "Si105": [3.12, 3.77, 1.92], "Si106": [6.44, 3.27, 5.12], "Si107": [11.2, 0.36, 0.21], "Bi108": [5.14, 1.8, 2.71]}}, "gap_in_hse06_ev": 7.48, "gap_in_r2scan_ev": 6.37, "levels": [{"charges": "+1/0", "above_valence_edge_in_hse06_ev": 1.31, "below_conduction_edge_in_hse06_ev": 6.17, "above_valence_edge_in_r2scan_ev": 0.4}, {"charges": "0/−1", "above_valence_edge_in_hse06_ev": 2.84, "below_conduction_edge_in_hse06_ev": 4.64, "above_valence_edge_in_r2scan_ev": 2.01}, {"charges": "−1/−2", "above_valence_edge_in_hse06_ev": 8.17, "below_conduction_edge_in_hse06_ev": -0.69, "above_valence_edge_in_r2scan_ev": 7.22, "notes_on_hse06": ["Here it lies above the conduction edge, so charge −2 is at best metastable."]}], "vertical_levels": [{"from_charge": "+1", "to_charge": "0", "above_valence_edge_in_hse06_ev": 2.85, "below_conduction_edge_in_hse06_ev": 4.63}, {"from_charge": "0", "to_charge": "+1", "above_valence_edge_in_hse06_ev": -0.15, "below_conduction_edge_in_hse06_ev": 7.63, "notes_on_hse06": ["Here it lies within the valence band."]}, {"from_charge": "0", "to_charge": "−1", "above_valence_edge_in_hse06_ev": 3.98, "below_conduction_edge_in_hse06_ev": 3.49}, {"from_charge": "−1", "to_charge": "0", "above_valence_edge_in_hse06_ev": 1.81, "below_conduction_edge_in_hse06_ev": 5.66}, {"from_charge": "−2", "to_charge": "−1", "above_valence_edge_in_hse06_ev": 6.68, "below_conduction_edge_in_hse06_ev": 0.8}], "u_by_charge_in_hse06_ev": {"0": 1.53, "−1": 5.33}, "states_in_hse06": [{"charge": "+1", "unpaired_electrons": 0, "lowest_of_the_charges_tried_at_fermi_levels": "below 1.31 eV", "formation_energy_in_r2scan_ev": 6.57, "correction_included_in_hse06_ev": 0.62, "bonds_of_the_added_Bi": "O at 1.97, O at 1.98, O at 1.98, O at 2.00 Å", "other_minima": [{"uncorrected_energy_over_this_in_hse06_ev": 1.18, "unpaired_electrons": 2}], "unpaired_electrons_tried_in_either_method": [0, 2], "starts": {"HSE06": 2, "r²SCAN": 15}, "largest_force_ev_per_angstrom": 0.027, "relaxed_positions_of_atoms_that_moved_over_0.15_angstrom": {"O7": [6.18, 9.31, 3.45], "O13": [6.35, 2.22, 6.35], "O18": [8.06, 3.88, 5.28], "O34": [6.39, 11.69, 4.62], "O36": [6.0, 1.92, 0.98], "O40": [3.4, 2.48, 2.93], "O41": [3.63, 9.45, 7.6], "O42": [4.5, -0.28, 3.1], "O49": [8.25, 0.28, 6.45], "O54": [6.42, 2.68, 3.72], "O55": [4.33, 10.09, 5.1], "O56": [2.79, 7.14, 8.53], "O72": [4.38, 3.97, 1.02], "Si93": [5.4, 10.56, 4.03], "Si106": [6.55, 3.35, 5.23], "Bi108": [5.14, 1.56, 2.74]}}, {"charge": "0", "unpaired_electrons": 1, "carriers": "on or beside the defect", "lowest_of_the_charges_tried_at_fermi_levels": "above 1.31 eV and below 2.84 eV", "formation_energy_in_r2scan_ev": 6.98, "bonds_of_the_added_Bi": "O at 2.02, O at 2.03, O at 2.11, O at 2.20 Å", "atoms_with_most_spin": [{"atom": "O42", "spin": 0.43, "from_the_added_atom_angstrom": 2.2, "bonds": "Si at 1.63, Bi at 2.20 Å"}, {"atom": "Bi108", "spin": 0.22}, {"atom": "O36", "spin": 0.2, "from_the_added_atom_angstrom": 2.1, "bonds": "Si at 1.62, Bi at 2.11 Å"}], "unpaired_electrons_tried_in_either_method": [1], "starts": {"HSE06": 1, "r²SCAN": 12}, "largest_force_ev_per_angstrom": 0.02, "relaxed_positions_of_atoms_that_moved_over_0.15_angstrom": {"O5": [2.61, 9.16, 10.24], "O7": [6.08, 9.32, 3.42], "O8": [4.95, 8.34, 9.39], "O13": [6.33, 2.19, 6.32], "O23": [1.08, 10.81, 11.47], "O34": [6.46, 11.53, 4.69], "O36": [6.11, 2.1, 0.88], "O40": [3.48, 2.36, 2.66], "O41": [3.26, 9.36, 7.67], "O42": [4.09, -0.3, 3.59], "O46": [2.72, 4.74, 7.34], "O49": [8.28, 0.31, 6.51], "O50": [5.44, 6.15, 10.74], "O52": [1.97, 9.33, 5.37], "O54": [6.19, 2.73, 3.72], "O55": [4.5, 9.89, 5.43], "O56": [2.85, 7.01, 8.67], "O59": [1.81, 7.18, 3.87], "O60": [1.6, 6.91, 6.42], "O64": [4.67, 4.24, 9.01], "O66": [5.82, 6.85, 4.31], "O68": [1.78, 3.4, 0.97], "O69": [5.48, 4.54, 5.51], "O71": [6.15, 3.69, 11.12], "Si86": [3.4, 8.49, 9.0], "Si90": [5.84, 4.79, 9.98], "Si93": [5.33, 10.5, 4.2], "Si96": [3.12, 10.06, 6.23], "Bi108": [5.21, 1.32, 2.62]}}, {"charge": "−1", "unpaired_electrons": 0, "carriers": "on or beside the defect", "lowest_of_the_charges_tried_at_fermi_levels": "above 2.84 eV", "formation_energy_in_r2scan_ev": 8.99, "correction_included_in_hse06_ev": 0.24, "bonds_of_the_added_Bi": "O at 2.07, O at 2.09, O at 2.19, O at 2.33 Å", "unpaired_electrons_tried_in_either_method": [0, 2], "starts": {"HSE06": 1, "r²SCAN": 21}, "largest_force_ev_per_angstrom": 0.016, "relaxed_positions_of_atoms_that_moved_over_0.15_angstrom": {"O5": [2.56, 9.16, 10.26], "O7": [6.0, 9.31, 3.48], "O8": [4.91, 8.43, 9.37], "O11": [7.07, 5.2, 9.04], "O13": [6.39, 2.19, 6.33], "O15": [6.92, 6.41, 6.67], "O19": [4.28, 6.67, 6.46], "O23": [1.07, 10.83, 11.5], "O29": [9.75, 3.84, 3.35], "O34": [6.47, 11.47, 4.74], "O36": [6.14, 2.19, 0.83], "O40": [3.57, 2.27, 2.52], "O41": [3.09, 9.35, 7.68], "O42": [3.97, -0.3, 3.79], "O46": [2.67, 4.75, 7.33], "O49": [8.29, 0.29, 6.53], "O50": [5.36, 6.21, 10.66], "O52": [2.03, 9.32, 5.29], "O54": [6.13, 2.69, 3.73], "O55": [4.59, 9.84, 5.61], "O56": [2.85, 6.99, 8.7], "O59": [1.85, 7.11, 3.87], "O60": [1.62, 6.95, 6.43], "O64": [4.65, 4.28, 8.94], "O65": [2.77, 4.82, 2.88], "O66": [5.78, 6.82, 4.29], "O68": [1.78, 3.39, 0.97], "O69": [5.49, 4.52, 5.56], "O71": [6.12, 3.76, 11.06], "Si80": [5.65, 7.78, 10.64], "Si86": [3.33, 8.51, 9.01], "Si90": [5.79, 4.84, 9.93], "Si93": [5.23, 10.51, 4.27], "Si96": [3.13, 10.04, 6.23], "Si102": [5.33, 3.2, -0.06], "Si103": [1.51, 5.83, 2.97], "Si105": [3.14, 3.63, 1.82], "Bi108": [5.32, 1.16, 2.57]}}, {"charge": "−2", "unpaired_electrons": 1, "carriers": "on or beside the defect", "formation_energy_in_r2scan_ev": 16.21, "correction_included_in_hse06_ev": 1.36, "bonds_of_the_added_Bi": "O at 2.21, O at 2.31, O at 2.33, O at 2.38 Å", "atoms_with_most_spin": [{"atom": "Bi108", "spin": 0.58}], "unpaired_electrons_tried_in_either_method": [1], "starts": {"HSE06": 1, "r²SCAN": 18}, "largest_force_ev_per_angstrom": 0.015, "relaxed_positions_of_atoms_that_moved_over_0.15_angstrom": {"O2": [6.29, 12.01, 7.38], "O5": [2.49, 9.11, 10.21], "O7": [5.97, 9.19, 3.39], "O8": [4.86, 8.54, 9.28], "O11": [7.05, 5.24, 9.0], "O13": [6.05, 1.97, 5.83], "O15": [6.94, 6.39, 6.59], "O18": [7.97, 3.61, 5.43], "O21": [3.66, 11.22, 11.39], "O22": [7.2, 9.7, 8.28], "O23": [1.07, 10.79, 11.46], "O29": [9.6, 4.11, 3.49], "O30": [7.17, 8.22, 10.45], "O34": [6.62, 11.0, 4.97], "O36": [6.43, 2.24, 0.7], "O40": [3.64, 2.43, 2.93], "O41": [2.97, 9.39, 7.63], "O42": [4.11, -0.3, 3.85], "O45": [3.1, 0.23, 9.34], "O46": [2.61, 4.78, 7.29], "O49": [8.3, 0.56, 6.41], "O50": [5.28, 6.27, 10.51], "O52": [1.89, 9.41, 5.27], "O54": [6.31, 3.09, 3.4], "O55": [4.49, 9.67, 5.53], "O56": [2.86, 7.01, 8.62], "O60": [1.63, 6.98, 6.35], "O61": [5.75, 11.3, 9.85], "O64": [4.64, 4.3, 8.84], "O66": [5.77, 6.7, 4.21], "O69": [5.51, 4.47, 5.57], "O70": [2.56, -0.01, 6.77], "O71": [6.05, 3.85, 11.03], "O72": [4.36, 4.04, 0.89], "Si80": [5.6, 7.84, 10.54], "Si86": [3.28, 8.54, 8.94], "Si88": [6.82, 11.24, 8.67], "Si90": [5.74, 4.88, 9.86], "Si93": [5.29, 10.38, 4.27], "Si95": [5.81, 7.68, 2.93], "Si96": [3.08, 10.05, 6.16], "Si97": [6.67, 0.59, 6.31], "Si102": [5.43, 3.19, -0.02], "Si104": [3.17, 3.8, 8.44], "Si105": [3.24, 3.63, 2.01], "Si106": [6.43, 3.28, 4.94], "Bi108": [5.4, 1.17, 2.49]}}], "notes_on_the_results": {"warnings": ["HSE06 often shares a hole between two O in silica, as at five of our six sites of Al there, where spin resonance finds it on one."]}}